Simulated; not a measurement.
{"formula": "AlSb3Se6", "space_group": "P2_1/m", "property": "orbital make-up of the electronic states", "method": {"name": "r²SCAN+rVV10, with Löwdin's projections of the states", "program": "our DFT code", "known_error": "In our tests on 61 crystals, our DFT code and VASP agreed within 0.05 eV on a centre and 1 point on a share nine times in ten, but another choice of orbitals often changes a share by 10 to 60% of itself, and typically moves a centre by 0.1 eV, or by 0.3 for an early metal's d and 0.7 for a metal's p."}, "notes": ["Our DFT code projects the states on free atoms' orbitals, made orthogonal by Löwdin's method, and our own script averages over energy, so counts and shares are approximate.", "A shell's centre is the mean energy of the middle 80% of its filled states, over all its element's atoms, and its marks are the means around their 10% and 90% points. Its count includes its share of the bonds, so a formally empty shell has one too.", "Energies are from the valence-band top, and states are counted down to −17 eV. A shell may have gaps between its marks, so its centre is a mean and needn't be a level. Weight in a distant band can pull a mark far out, and the centre too.", "The shares of the highest filled and the lowest empty state are means over any states that are degenerate with them. Those within 0.3 eV can differ, since a flatter band nearby can outweigh that state.", "The rest of the states lies in shells that aren't named, such as most elements' outer s, or in no orbital, as between the atoms.", "These states are calculated without spin–orbit coupling, which would split Sb 5p and Se 4p.", "The remaining notes are on the crystal's structure and ground state.", "Without spin–orbit coupling, a narrow gap in r²SCAN+rVV10 of a compound of Sb, Te, Hg or Tl can be too wide as well as too narrow."], "values": {"filled_shells": {"Al 3p": {"electrons_per_atom": 1.7, "centre_eV": null, "lower_mark_eV": null, "upper_mark_eV": -2.0}, "Sb 5s": {"electrons_per_atom": 1.9, "centre_eV": -8.64, "lower_mark_eV": -12.9, "upper_mark_eV": -1.5}, "Sb 5p": {"electrons_per_atom": 2.5, "centre_eV": null, "lower_mark_eV": null, "upper_mark_eV": -2.0}, "Se 4p": {"electrons_per_atom": 4.5, "centre_eV": -2.95, "lower_mark_eV": -6.1, "upper_mark_eV": -0.9}}, "shares_within_0.3_eV_of_the_valence_band_top_percent": {"Se 4p": 75, "Sb 5s": 18, "Sb 5p": 4, "Al 3p": 1, "the rest": 3}, "shares_within_0.3_eV_of_the_conduction_band_bottom_percent": {"Sb 5p": 52, "Se 4p": 22, "Al 3p": 6, "Sb 5s": 2, "the rest": 19}, "shares_of_the_highest_filled_state_percent": {"Se 4p": 77, "Sb 5s": 18, "Sb 5p": 3, "the rest": 2}, "shares_of_the_lowest_empty_state_percent": {"Sb 5p": 49, "Se 4p": 17, "Al 3p": 5, "Sb 5s": 2, "the rest": 28}}, "structure": {"cell": {"a": 12.036, "b": 3.821, "c": 12.79, "beta": 109.14}, "sites": [["Al", "2e", 0.2084, 0.25, 0.4335], ["Sb", "2e", 0.351, 0.25, 0.928], ["Sb", "2e", 0.5744, 0.25, 0.6607], ["Sb", "2e", 0.9431, 0.25, 0.1969], ["Se", "2e", 0.1139, 0.25, 0.9571], ["Se", "2e", 0.2602, 0.25, 0.2615], ["Se", "2e", 0.5645, 0.25, 0.8957], ["Se", "2e", 0.6317, 0.25, 0.471], ["Se", "2e", 0.7456, 0.25, 0.2433], ["Se", "2e", 0.9245, 0.25, 0.5844]], "relaxed_in": "r²SCAN+rVV10", "starting_structure": "a calculated one from the Alexandria database"}, "ground_state": {"method": "r²SCAN+rVV10", "program": "our DFT code", "energy_above_hull_meV_per_atom": 95, "magnetic_order": "none"}, "notes_on_the_results": {"notes": ["Part of Al 3p lies far down, among the s bands, which pull its lower mark down to −13.9 eV, and can pull its centre too, which comes out at −6.62 eV, so neither is given as a value.", "Part of Sb 5p lies far down, among the s bands, which pull its lower mark down to −11.3 eV, and can pull its centre too, which comes out at −4.42 eV, so neither is given as a value."]}, "run_times": {"this_property": ["Our DFT code, r²SCAN+rVV10 single point with density of states (20 atoms, 72 k-points, 375-point k-mesh for the density of states): 77 s on 16 vCPUs (Intel Xeon)."]}}